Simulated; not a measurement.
{"formula": "La6BO6N3", "space_group": "Cmcm", "property": "Seebeck coefficient against doping and temperature", "of": {"carriers": "holes"}, "method": {"name": "Boltzmann equation at a constant relaxation time, on HSE06's bands with spin–orbit coupling, as our own script fitted them to its levels and r²SCAN's", "program": "The DFT code and BoltzTraP2 26.3.1", "known_error": "In our only tests with gaps over 1 eV in r²SCAN, on three oxides and TiCoSb, whose gaps reach 2.2 eV, it fell short of all 14 measured coefficients, typically by a third. Our checks add no k-points between the lines that a note describes, so a value can occasionally be off by several times what they show, above all where many bands cross near an edge, as in a supercell."}, "notes": ["Each mass is that of one parabolic band with as many holes and the same conductivity or Seebeck coefficient.", "While one sign of carrier conducts, the coefficient depends on how the relaxation time changes with energy, and not on its length. The second set of values has scattering in proportion to the density of states, which in doped crystals missed measurements by more, nearly always falling short, and sometimes had the wrong sign.", "The highest power factor is sought among the dopings of 10¹⁷ to 10²¹ per cm³ that give the coefficient the carriers' own sign, and leave the Fermi level within 0.5 eV of the gap.", "Doping only moves the Fermi level in the static crystal's bands, which is crude at 10²¹ per cm³. Phonon drag and polarons are left out, and whether the crystal can be so doped or so heated isn't calculated.", "The remaining notes are on the crystal's structure and ground state.", "The gap in r²SCAN is typically 20 to 30% too narrow, by our tests."], "caution": "Some of these results are doubtful; see the notes after them.", "structure": {"cell": {"a": 3.671, "b": 25.01, "c": 10.969}, "sites": [["La", "4c", 0, 0.0479, 0.25], ["La", "4c", 0, 0.8009, 0.25], ["La", "8f", 0, 0.1872, 0.0689], ["La", "8f", 0, 0.4322, 0.0659], ["B", "4c", 0, 0.6406, 0.25], ["O", "4a", 0, 0, 0], ["O", "4c", 0, 0.4873, 0.25], ["O", "8f", 0, 0.1235, 0.6069], ["O", "8f", 0, 0.2827, 0.0916], ["N", "4c", 0, 0.6993, 0.25], ["N", "8f", 0, 0.389, 0.6341]], "relaxed_in": "r²SCAN", "starting_structure": "a measured one from the Crystallography Open Database"}, "values": {"net_doping_per_cm3": [1e+18, 1e+19, 1e+20, 1e+21], "seebeck_coefficient_microvolt_per_K": {"300 K": [672, 474, 276, 71], "600 K": [711, 512, 313, 103], "900 K": [729, 530, 331, 122]}, "seebeck_coefficient_with_scattering_by_density_of_states_microvolt_per_K": {"300 K": [682, 484, 290, 100], "600 K": [738, 539, 340, 130], "900 K": [753, 554, 355, 143]}, "seebeck_coefficient_by_axis_microvolt_per_K": {"a": {"300 K": [676, 478, 280, 72], "600 K": [713, 514, 315, 104], "900 K": [730, 531, 332, 122]}, "b": {"300 K": [null, null, null, null], "600 K": [null, null, null, null], "900 K": [null, null, null, null]}, "c": {"300 K": [581, 383, 181, null], "600 K": [620, 422, null, null], "900 K": [null, null, null, null]}}, "conductivity_over_relaxation_time_1e18_per_ohm_m_s": {"300 K": [0.0095, 0.095, 0.94, 8.6], "600 K": [0.0087, 0.087, 0.87, 8.1], "900 K": [0.0081, 0.081, 0.81, 7.5]}, "conductivity_over_relaxation_time_by_axis_1e18_per_ohm_m_s": {"a": {"300 K": [0.027, 0.27, 2.7, 26], "600 K": [0.026, 0.26, 2.5, 24], "900 K": [0.024, 0.24, 2.4, 22]}, "b": {"300 K": [null, null, null, null], "600 K": [null, null, null, null], "900 K": [null, null, null, null]}, "c": {"300 K": [0.0012, 0.012, 0.1, null], "600 K": [0.00053, 0.0053, null, null], "900 K": [null, null, null, null]}}, "fermi_level_below_the_valence_band_top_eV": {"300 K": [-0.15, -0.09, -0.02, 0.08], "600 K": [-0.33, -0.21, -0.09, 0.08], "900 K": [-0.53, -0.35, -0.16, 0.06]}, "conductivity_mass_in_electron_masses": {"300 K": [3.0, 3.0, 3.0, 3.3], "600 K": [3.2, 3.2, 3.3, 3.5], "900 K": [3.5, 3.5, 3.5, 3.7]}, "seebeck_mass_in_electron_masses": {"300 K": [4.0, 4.0, 3.9, 2.4], "600 K": [2.7, 2.7, 2.6, 1.9], "900 K": [2.1, 2.1, 2.0, 1.5]}, "highest_power_factor_over_relaxation_time_1e10_W_per_m_K2_s": {"300 K": 9.0, "600 K": 12, "900 K": 14}, "doping_at_that_power_factor_per_cm3": {"300 K": 3e+20, "600 K": 4e+20, "900 K": 5e+20}, "seebeck_coefficient_at_that_power_factor_microvolt_per_K": {"300 K": 179, "600 K": 187, "900 K": 191}, "gap_of_these_bands_eV": 2.02}, "ground_state": {"method": "r²SCAN", "program": "dft", "energy_above_hull_meV_per_atom": 0, "magnetic_order": "none"}, "notes_on_the_results": {"notes": ["The bands are r²SCAN's, corrected by a fit to HSE06's own levels at 36 k-points. Near the edges the fit misses a point that is left out of it by about 2 meV, on average.", "The bands have a gap of 2.02 eV, against a gap of 1.37 eV in r²SCAN with spin–orbit coupling. HSE06 places f bands only roughly, so these results would be unreliable if the narrow f bands of La lay near a band edge, which this calculation doesn't tell.", "The sums count the calculated bands' states within 1.2 eV of the band edges, with BoltzTraP2's limit on the Fermi function's argument (fd._FD_XMAX) set to 60. For the second set, our script finds the mean squared velocity at each energy in bins of 0.005 meV, on up to eight randomly shifted k-meshes.", "BoltzTraP2 interpolated the bands from 375 k-points that symmetry leaves distinct, and misses further points near the edges by about 1 meV. The crystal's lattice planes lie up to 12.5 Å apart, so each k-point near a band edge was put on a line of 16 across the zone, at right angles to those planes. As a check, the sums were repeated with lines of half as many, and with a Fourier series that is smoother from one line to the next, each time with other random shifts. That changes the given tables of Seebeck coefficients and conductivities by 3% or less, with a coefficient's size taken as at least 86 μV/K and at most 500. The values along an axis are null wherever it conducts under 2% as well as the best, since the fit's errors of a few meV can exceed the bands' own dispersion along it.", "The values without an axis are for grains of all orientations side by side. It can conduct under 5% as well along b and along c as it does at best, so the coefficient there is of little use."]}, "run_times": {"this_property": ["r²SCAN+SOC single point with band energies, 5 runs (32 atoms, 24 k-points): from 35 s (bands at 6 k-points) to 1.9 min (bands at 60 k-points) on 16 vCPUs (AMD EPYC), summing to 5.7 min.", "Gaussian-process model of a hybrid's correction to the bands, 3 runs: 1 to 2 s each on 4 vCPUs (Intel Xeon), summing to 5 s.", "HSE06+SOC single point with band energies, 5 runs (32 atoms, 10 k-points, bands at 6 k-points, light settings): 96 s to 1.8 min each on 32 vCPUs (AMD EPYC), summing to 8.5 min.", "r²SCAN+SOC single point with band energies, 5 runs (32 atoms, 24 k-points): from 1.9 min (bands at 57 k-points) to 2.2 min (bands at 56 k-points) on 16 vCPUs (Intel Xeon), summing to 10 min.", "BoltzTraP2, band interpolation and Boltzmann transport, 3 runs (32 atoms, 14 bands): from 7 s (201 irreducible k-points) to 10 s (375 irreducible k-points) on 4 vCPUs (AMD EPYC), summing to 27 s.", "Together these used 8.8 vCPU-hours."]}}